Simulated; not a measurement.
{"formula": "NiSb3(PO4)6", "space_group": "R3", "property": "magnetic ground state among collinear orders", "method": {"name": "r²SCAN+U (U = 2.4 eV on Ni)", "program": "dft", "known_error": "On oxides and halides with a U in our tests, it told rightly whether a magnet has a net moment or is an antiferromagnet in 158 of 184, missed measured ordered moments by 0.3 μB on average, and gave an order to 10 of 11 that really have none. Its competing phases and elements may have used any of our builds. Put on one zero, their energies agreed within 0.13 meV per atom in nine of ten, but about one magnetic run in fifty ended in another state."}, "notes": ["The moments are spins alone, and a site's is that within a sphere whose radius is about 0.4 of its atom's shortest bond.", "A label such as O3 counts that element's sites, in the structure's order.", "The values with spin–orbit coupling rest on a further run, with no atom moved and the spins started along c. All the others leave it out.", "In our tests on oxides, the gap in r²SCAN with a U missed measured ones by 0.5 eV on average, and was about as often too wide as too narrow."], "caution": "Some of these results are doubtful; see the notes after them.", "values": {"magnetic_order": "ferromagnetic", "kind_of_order_is_decided_in_this_method": false, "net_moment_μB_per_formula_unit": 3.0, "magnetisation_T": 0.08, "site_moments_μB": {"Ni": 2.18, "O3": 0.08, "O7": 0.09}, "with_spin_orbit": {"sizes_of_spin_moments_μB": {"Ni": 2.18}, "net_spin_moment_μB_per_formula_unit": 2.99}, "without_it_on_the_same_k_points": {"sizes_of_spin_moments_μB": {"Ni": 2.18}, "net_spin_moment_μB_per_formula_unit": 3.0}, "list_of_orders": [{"order": "parallel spins", "energy_meV_per_magnetic_atom": 0}, {"order": "spins opposed in none of the Ni–Ni pairs at 8.27 Å and all at 8.81 Å", "energy_meV_per_magnetic_atom": 0.0}, {"order": "spins opposed in 2/3 of the Ni–Ni pairs at 8.27 Å and 1/3 at 8.81 Å", "energy_meV_per_magnetic_atom": 0.1}, {"order": "spins opposed in 2/3 of the Ni–Ni pairs at 8.27 Å and 2/3 at 8.81 Å", "energy_meV_per_magnetic_atom": 0.1}]}, "structure": {"cell": {"a": 8.273, "c": 22.215}, "sites": [["Ni", "3a", 0, 0, 0.0037], ["Sb", "3a", 0, 0, 0.2138], ["Sb", "3a", 0, 0, 0.499], ["Sb", "3a", 0, 0, 0.708], ["P", "9b", 0.004, 0.2848, 0.104], ["P", "9b", 0.0025, 0.7127, 0.6079], ["O", "9b", 0.0835, 0.2213, 0.7583], ["O", "9b", 0, 0.8028, 0.5472], ["O", "9b", 0.0855, 0.2201, 0.0561], ["O", "9b", -0.0302, 0.8011, 0.268], ["O", "9b", 0.1429, 0.4613, 0.8325], ["O", "9b", 0.1976, 0.7532, 0.3236], ["O", "9b", 0.1968, 0.7566, 0.6222], ["O", "9b", 0.1306, 0.4974, 0.113]], "relaxed_in": "r²SCAN+U (U = 2.4 eV on Ni)", "starting_structure": "a calculated one from the Materials Project"}, "ground_state": {"method": "r²SCAN+U", "program": "dft", "energy_above_hull_meV_per_atom": 13}, "notes_on_the_results": {"notes": ["By their coarse meshes of k-points, the list's energies can be several meV off.", "The crystal's relaxation moved far from the starting structure.", "The magnetic order is undecided, since the lowest states are too close to rank with confidence. One of them has opposed spins and no net moment, and the values are for another. The spins lie 8.3 Å or more apart and hardly couple, so they would be paramagnetic at all but the lowest temperatures.", "This is the lowest state found from five collinear starts. The list's distances and energies, per Ni, are from rougher runs with fewer k-points, on the structure relaxed from parallel spins. With the full k-points, and relaxed only where that promised a gain, the best other state lies within 0.1 meV per Ni of it. The list leaves out the state without moments, which lies at +1163.", "The electrons with a U may settle in several states, and this is the lowest that a search found in this cell."]}}